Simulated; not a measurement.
{"material": "amorphous Zr₃₆Hf₂₆Al₂₃Y₁₅ oxide", "nominal_atomic_percent": {"Al": 8.19, "Hf": 9.25, "O": 64.41, "Y": 5.34, "Zr": 12.81}, "how_its_cells_were_made": "The learned potential PET-MAD-S 1.6 cooled 6 melts of about 101 atoms (starting temperature 4100 to 4500 K) at 90 to 99 K/ps, with its pressure corrected to DFT's, to 45% of their starting temperature, and then to 300 K in a few ps. VASP, in r²SCAN+rVV10 without spin, then relaxed each glass's atoms and volume at 0 K. Springs kept the hot anions from pairing. So fast a quench leaves more disorder than a real glass has, and the composition may really crystallise or unmix.", "cell": "Number 6 of 6. One cell's values scatter about the glass's.", "atoms_in_the_cell": {"Al": 9, "Hf": 9, "O": 65, "Y": 5, "Zr": 13}, "structure": {"method": "A learned potential's quench, last relaxed in r²SCAN+rVV10 by our DFT code.", "cubic_cell_side_angstrom": 10.633, "positions_angstrom": {"Al": [[8.04, 9.82, 3.98], [6.64, 8.55, 1.49], [4.46, 3.23, 2.93], [4.01, 8.58, 9.06], [9.89, 9.11, 1.25], [7.89, 10.55, 10.13], [1.27, 3.19, 2.7], [3.39, 5.59, 3.45], [0.69, 5.03, 8.7]], "Hf": [[0.82, 1.54, 8.39], [1.02, 5.8, 1.22], [8.72, 6.36, 6.85], [0.84, 7.98, 9.07], [5.3, 8.62, 4.3], [6.86, 3.1, 0.15], [2.83, 8.8, 1.65], [2.41, 0.72, 3.35], [8.17, 6.4, 2.05]], "O": [[1.63, 3.54, 8.5], [9.84, 2.51, 9.26], [9.51, 10.56, 0.23], [9.5, 9.56, 2.93], [7.19, 8.21, 3.23], [4.5, 6.68, 4.37], [1.74, 8.07, 5.5], [6.31, 6.86, 1.05], [7.44, 4.68, 6.66], [1.69, 6.38, 8.2], [8.4, 2.17, 1.3], [4.36, 2.86, 8.35], [9.25, 9.27, 5.39], [4.53, 4.93, 2.21], [9.89, 7.85, 7.79], [1.65, 4.93, 3.23], [8.44, 1.24, 4.27], [6.5, 0.04, 3.26], [9.81, 1.18, 6.95], [0.98, 10.62, 4.93], [4.9, 8.83, 2.15], [6.59, 10.08, 0.59], [2.78, 6.83, 2.19], [9.99, 6.56, 5.2], [5.32, 4.61, 10.24], [0.15, 6.08, 10.08], [7.88, 9.77, 8.53], [2.55, 8.72, 8.14], [0.61, 1.42, 2.42], [0.43, 10.07, 8.46], [4.41, 1.55, 3.66], [0.83, 8.47, 0.48], [1.4, 9.37, 2.85], [6.89, 7.02, 5.78], [1.97, 5.0, 5.93], [7.42, 6.79, 8.36], [10.04, 3.45, 3.48], [2.68, 5.2, 0.09], [3.65, 9.85, 4.18], [2.14, 1.36, 6.98], [2.93, 2.76, 2.05], [1.49, 1.44, 10.25], [7.65, 5.29, 3.7], [10.19, 6.68, 2.4], [3.5, 8.0, 10.58], [4.78, 5.07, 6.79], [0.55, 3.79, 1.11], [4.66, 1.01, 6.38], [4.84, 7.08, 8.6], [7.92, 4.58, 1.28], [3.27, 0.16, 1.54], [4.11, 4.16, 4.45], [4.52, 8.53, 6.23], [9.81, 4.97, 7.76], [7.46, 3.96, 9.06], [5.0, 9.95, 8.68], [7.03, 1.83, 6.94], [9.97, 3.35, 5.95], [8.43, 8.17, 0.9], [6.55, 3.18, 4.56], [7.34, 1.48, 9.53], [1.67, 2.49, 4.42], [5.08, 1.76, 10.57], [6.0, 2.69, 2.07], [6.75, 9.8, 5.47]], "Y": [[2.82, 10.01, 6.29], [3.12, 3.08, 10.31], [3.21, 3.2, 6.42], [6.35, 8.51, 7.4], [3.17, 6.77, 6.67]], "Zr": [[7.98, 3.28, 3.06], [10.32, 1.88, 0.63], [0.32, 4.84, 4.93], [10.34, 1.62, 4.85], [0.24, 8.53, 4.31], [4.44, 6.14, 0.61], [6.05, 5.2, 5.09], [8.61, 3.03, 7.61], [5.53, 1.3, 8.34], [6.07, 5.3, 8.37], [9.44, 9.83, 7.32], [6.15, 1.21, 5.06], [5.24, 0.63, 1.72]]}}, "density": {"method": "The volume that VASP's r²SCAN+rVV10 gave after the learned potential's quench.", "known_error": "It was 4% from the measured density (root mean square) in 45 oxide glasses and dense films.", "g_per_cm3": 6.24}, "thermal_conductivity": {"method": "Calculated by the harmonic theory of Allen and Feldman, in r²SCAN+rVV10 without spin, by our plane-wave PAW DFT code. That relaxed the cell's atoms again at its volume, to 0.003 eV/Å, and found its force constants by perturbation theory, at 500 eV and Γ. They were interpolated to 4×4×4 wavevectors, with the long-ranged forces of the Born charges. A mode's diffusivity sums its couplings to the others by the heat flux, and we gave that sum's delta function a Gaussian's standard deviation of 1.2 meV, which is four spacings of the lower half of the modes. The modes have Bose–Einstein statistics, and the structure is frozen at every temperature. Anharmonicity, the long free paths of sound waves, any electrons' heat and a film's interfaces are left out.", "known_error": "It usually reads low, and it failed its check on films. For about 55 bulk oxide glasses at room temperature, it gave a median 0.8 of the measured value, and 0.65 to 1.1 for eight in ten. About a quarter of those were measured as diffusivities, which we multiplied by our own heat capacities. For 19 oxide and nitride films the median was 0.8 too, but that range was 0.5 to 1.6, and it predicted the changes between one laboratory's films no better than assuming none. In–Zn and In–Ga–Zn oxides read 0.45 to 0.75, and no oxide of Hf or Zr could be checked. Other temperatures are nearly unchecked, and the cold values can be much lower still, as Si₃N₄'s was at 100 K.", "at_300_k_w_per_m_k": 0.965, "along_x_y_and_z_at_300_k_w_per_m_k": [0.992, 0.981, 0.923], "by_temperature_w_per_m_k": {"100 K": 0.446, "150 K": 0.642, "200 K": 0.787, "250 K": 0.891, "300 K": 0.965, "400 K": 1.06, "500 K": 1.11, "600 K": 1.14}}, "dielectric_response": {"method": "Perturbation theory in r²SCAN+rVV10 by our DFT code, on a shifted 2×2×2 mesh, with the ions' part from the harmonic modes at Γ. One soft mode can dominate that part in a cell.", "known_error": "These weren't themselves checked against measurements. In 356 oxide cells both constants were a median 2% above those of a method in VASP, whose static constant erred by about 25% against measured oxides. That one was 1.6 to 1.8 times too high for five of nine films with much La or Zr, and only 0.4 to 0.6 of the four highest measured constants, those of Nb₂O₅, SrTa₂O₆, LaLuO₃ and a bismuth borate.", "electronic_dielectric_constant": 4.19, "static_dielectric_constant": 19.2, "mean_born_charges_e": {"Al": 3.02, "Hf": 4.89, "O": -2.39, "Y": 3.89, "Zr": 4.96}}, "run_times": ["r²SCAN+rVV10 relaxation, perturbation theory with a field and Allen–Feldman sums in our DFT code (101 atoms): 566 s on 16 vCPUs (AMD EPYC)."]}